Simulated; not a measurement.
{"formula": "Pd4CuSn", "space_group": "C2/m", "property": "relaxed structure and formation energy", "method": {"name": "r²SCAN", "program": "dft", "known_error": "On alloys and other crystals with few anions or none in our tests, it missed measured formation enthalpies by 0.05 eV per atom and volumes by 1.5% on average. Its competing phases and elements may have used any of our builds. Put on one zero, their energies agreed within 0.13 meV per atom in nine of ten, but about one magnetic run in fifty ended in another state."}, "notes": ["A learned potential took the relaxation's first steps, and DFT finished it. No distortion of lower symmetry was looked for, except any that an order of spins or orbitals brings, so the crystal may be unstable against one.", "The values with spin–orbit coupling rest on a further run, with no atom moved. All the others leave it out.", "The hull is built from a list of measured and predicted phases of these elements, in the same method. Most of those were relaxed by a learned potential and then loosely by DFT, which in a few left the potential's cell as it was.", "In our tests the cohesive energies of 22 transition metals missed by 0.4 eV per atom on average, and a compound carries its elements' errors in proportion.", "The states at the Fermi level are averaged over about 0.1 eV.", "A label such as Pd1 counts that element's sites, in the structure's order.", "The formation energy is relative to fcc Pd (ferromagnetic in r²SCAN, unlike the real metal; the moments lower that metal by about 10 meV per Pd atom), fcc Cu and grey Sn.", "Our list of phases has no other structure of this formula, so none was compared.", "r²SCAN puts grey tin, the reference for Sn, about 0.1 eV per atom too far below white tin, the metal (against the real difference in Mehl et al., arXiv:2010.07168). So a metal's formation energy can be about 0.1 eV too high for each Sn atom, as our fit to measured intermetallics also finds, with a wide scatter. That changes its energy above the hull only where elemental Sn is a competing phase."], "structure": {"cell": {"a": 4.627, "b": 8.808, "c": 4.602, "beta": 103.26}, "sites": [["Pd", "4g", 0, 0.338, 0], ["Pd", "4h", 0, 0.1592, 0.5], ["Cu", "2a", 0, 0, 0], ["Sn", "2d", 0, 0.5, 0.5]], "relaxed_in": "r²SCAN", "before_relaxation": {"source": "a calculated one from the Alexandria database", "space_group": "C2/m", "cell": {"a": 4.695, "b": 8.863, "c": 4.676, "beta": 103.87}, "sites": [["Pd", "4g", 0, 0.3374, 0], ["Pd", "4h", 0, 0.1594, 0.5], ["Cu", "2a", 0, 0, 0], ["Sn", "2d", 0, 0.5, 0.5]]}}, "values": {"formation_energy_eV_per_atom": -0.329, "energy_above_hull_meV_per_atom": 45, "cohesive_energy_eV_per_atom": 4.26, "band_gap_eV": 0.0, "states_at_fermi_level_per_eV_per_atom": 0.39, "unenhanced_sommerfeld_coefficient_mJ_per_K2_per_mol_of_atoms": 0.91, "density_g_per_cm3": 11.06, "volume_Å3_per_atom": 15.21, "magnetic_order": "none", "formation_energy_with_spin_orbit_eV_per_atom": -0.325, "band_gap_with_spin_orbit_eV": 0.0, "states_at_fermi_level_with_spin_orbit_per_eV_per_atom": 0.39, "dimensions_of_bonding": 3, "is_polar": false, "nearest_neighbours_Å": {"Pd–Cu": 2.69, "Pd–Sn": 2.71}, "neighbours": {"Pd1": "2 Sn at 2.71 Å, 3 Cu (2 at 2.72 and 1 at 2.98 Å) and 7 Pd at 2.78 to 2.86 Å [cuboctahedron]", "Pd2": "2 Cu at 2.69 Å, 3 Sn (2 at 2.71 and 1 at 3.00 Å) and 7 Pd at 2.79 to 2.86 Å [cuboctahedron]", "Cu": "10 Pd (4 at 2.69, 4 at 2.72 and 2 at 2.98 Å) and 2 Sn at 2.86 Å [cuboctahedron]", "Sn": "10 Pd (8 at 2.71 and 2 at 3.00 Å) and 2 Cu at 2.86 Å [cuboctahedron]"}, "lowest_mixture_of_other_formulas": [{"formula": "Pd3Sn", "space_group": "Pm-3m", "share_of_atoms": 0.667, "formation_energy_eV_per_atom": -0.5, "structure_is_from": "the Materials Project"}, {"formula": "PdCu", "space_group": "Pm-3m", "share_of_atoms": 0.333, "formation_energy_eV_per_atom": -0.124, "structure_is_from": "the Materials Project"}], "energy_above_that_mixture_meV_per_atom": 45}, "notes_on_the_results": {"notes": ["No lower state came from starting with parallel spins."]}, "run_times": {"relaxation_and_ground_state": ["The learned potential PET-MAD, first guess at the structure, which DFT may not use (6 atoms): 12 s on 4 vCPUs (AMD EPYC).", "r²SCAN single point, 5 runs (6 atoms): from 10 s (96 k-points, spin-polarised) to 25 s (972 k-points) on 4 vCPUs (AMD EPYC), summing to 77 s.", "r²SCAN relaxation, 2 runs (6 atoms): 13 s (8×8×8 k-mesh, 6 steps) and 18 s (432 k-points, 8 steps) on 16 vCPUs (AMD EPYC).", "r²SCAN single point with band energies (6 atoms, 525 k-points, bands at 654 k-points): 12 s on 16 vCPUs (AMD EPYC).", "r²SCAN single point with density of states (6 atoms, 240 k-points, 1,920-point k-mesh for the density of states): 13 s on 16 vCPUs (AMD EPYC).", "r²SCAN+SOC single point with density of states (6 atoms, 240 k-points, 1,920-point k-mesh for the density of states): 43 s on 16 vCPUs (AMD EPYC).", "Together these used 32 vCPU-minutes."]}}